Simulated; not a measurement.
{"film": "amorphous InGaZnO₄ (cooled at 270 K/ps)", "defect": "none", "method": "Plane-wave PAW DFT in VASP 6.6.1, with the potentials In_d, Ga_d_GW, Zn, O and H, at 450 eV, in a periodic amorphous cell of about 72 metal atoms, made self-consistent at the one k-point (¼, ¼, ¼). Each run begins with a rough one in PBEsol, which in a charged cell gives a BRMIX warning, as it starts from neutral atoms. Every run is a single point at a structure that r²SCAN relaxed in our DFT code, in a cell that a learned potential had quenched. r²SCAN and LAK are meta-GGAs, and HSE06 is a screened hybrid. A shift is a core electron's binding energy, as XPS sees it, less its element's mean in the perfect cell. An initial-state shift has no hole, and is that of the depth of r²SCAN's 1s level, for the metals too. A shift with the hole comes from the cost in total energy of taking an electron from one atom's O 1s, In 3d, Ga 2p or Zn 2p shell and out of the cell, while the valence electrons relax, without spin, and the atoms and the other core electrons are held. That cost less the 1s level's depth is set against its mean over eight O, or two atoms of that metal, drawn at random from the perfect cell, and the difference is added to the initial-state shift. So a cell's drawn atoms of one element have the same mean shift in every method, and the methods' agreement on the metals is partly by construction. The crystals were relaxed in r²SCAN in VASP, and then run likewise. In, Ga and Zn count as bonded to O within 2.65, 2.35 and 2.5 Å, and to H within 2.45, 2.2 and 2.25, and H to O within 1.3.", "film's_making": "The film is modelled by 8 cubic, periodic and stoichiometric cells of 168 atoms, with no surface and no hydrogen of their own. A learned potential cooled each from a melt, at 270 K/ps from 1,900 to 700 K, at no pressure. r²SCAN relaxed the cells to zero pressure, though a cube keeps a shear stress of about 1 GPa, and aged them: it put a vacancy (neutral, and +2) or a proton at each O, or a hydride beside each metal atom, relaxed, undid that and relaxed again, and kept any form that was over 0.04 eV lower with no O–O or metal–metal bond. A wider search can still find lower ones. A sputtered or ALD film isn't made so, and its structure may differ.", "known_errors": "An initial-state shift can have the wrong sign beside a defect: in our first 450 or so defects, r²SCAN's hole added 0.4 to 1.0 eV at a hydroxyl, and took 0.3 to 1.0 eV from a metal with trapped electrons, 0.2 ± 0.1 from a hydride's metal and 0.1 ± 0.2 from an O beside a vacancy. Beside a charged defect that was alone, with no free carriers, the shifts would be roughly 0.2 eV higher for each positive charge and lower for each negative one, which can be 100% of them, and that isn't added. The few drawn atoms leave the zero of the shifts with a hole unsure by about 0.04 eV, or 8% of a shift of 0.5 eV. In five defects' cells, a cutoff of 600 eV or four k-points moved r²SCAN's shifts by at most 0.01 eV, or 2% of their mean size. Between gases, such shifts were within about 5% of those of PySCF with all electrons, though each metal had only two or three gases. No larger cell was tried, and no second code has repeated a film.", "lab_check": "Against hydroxyls' measured O 1s shifts in eight crystalline hydroxides and oxyhydroxides, r²SCAN's were 14% (0.16 eV) off on average, mostly too small, which passes our bar of 25%. LAK's and HSE06's were 12% off. In amorphous InGaZnO₄, ZnGa₂O₄ and ZnAl₂O₄, seven separations of O 1s from a metal's line, less the same in that metal's own oxide, were 92% (0.23 eV) off in r²SCAN, which misses that bar, though the sources themselves scatter by 0.1 to 0.3 eV. The shifts of metal–metal bonds in GaSe and InSe had the right sign and were 33% too small, but are too few for a test. No shift at a vacancy or a hydride was checked.", "series": "XPS shifts: perfect cells of amorphous InGaZnO₄ (cooled at 270 K/ps)", "cell": {"name": "cell 7", "atoms": "In24 Ga24 Zn24 O96", "side_Å": 12.9, "film's_density_g/cm³": 5.75}, "atoms": [{"line": "In 3d of atom 13", "neighbours": "O at 2.07, 2.07, 2.13, 2.36 and 2.38 Å; nearest metal Ga at 2.96 Å", "initial-state_shift_in_r²SCAN_eV": 0.36, "shift_with_the_hole_eV": {"r²SCAN": 0.31, "LAK": 0.32, "HSE06": 0.32}}, {"line": "In 3d of atom 22", "neighbours": "O at 2.07, 2.11, 2.11, 2.14 and 2.21 Å; nearest metal Ga at 3.08 Å", "initial-state_shift_in_r²SCAN_eV": 0.07, "shift_with_the_hole_eV": {"r²SCAN": 0.12, "LAK": 0.11, "HSE06": 0.11}}, {"line": "Ga 2p of atom 39", "neighbours": "O at 1.83, 1.86, 1.89 and 1.91 Å; nearest metal Ga at 2.84 Å", "initial-state_shift_in_r²SCAN_eV": 0.63, "shift_with_the_hole_eV": {"r²SCAN": 0.59, "LAK": 0.61, "HSE06": 0.6}}, {"line": "Ga 2p of atom 44", "neighbours": "O at 1.82, 1.84, 1.87 and 1.94 Å; nearest metal Zn at 3.15 Å", "initial-state_shift_in_r²SCAN_eV": 0.02, "shift_with_the_hole_eV": {"r²SCAN": 0.05, "LAK": 0.04, "HSE06": 0.04}}, {"line": "Zn 2p of atom 56", "neighbours": "O at 1.88, 1.92, 1.98 and 2.11 Å; nearest metal Zn at 3.00 Å", "initial-state_shift_in_r²SCAN_eV": 0.03, "shift_with_the_hole_eV": {"r²SCAN": 0.0, "LAK": 0.0, "HSE06": 0.01}}, {"line": "Zn 2p of atom 60", "neighbours": "O at 1.93, 1.95, 1.99 and 2.12 Å; nearest metal Ga at 3.22 Å", "initial-state_shift_in_r²SCAN_eV": -0.34, "shift_with_the_hole_eV": {"r²SCAN": -0.31, "LAK": -0.31, "HSE06": -0.32}}, {"line": "O 1s of atom 73", "neighbours_(and_how_many_O_each_metal_has)": "Ga at 1.90 Å (5 O), Ga at 2.04 Å (5 O), In at 2.12 Å (6 O), In at 2.30 Å (6 O)", "initial-state_shift_in_r²SCAN_eV": 0.01, "shift_with_the_hole_eV": {"r²SCAN": 0.0, "LAK": 0.0, "HSE06": 0.02}}, {"line": "O 1s of atom 80", "neighbours_(and_how_many_O_each_metal_has)": "Ga at 1.96 Å (5 O), Zn at 2.09 Å (6 O), In at 2.19 Å (6 O), In at 2.23 Å (6 O)", "initial-state_shift_in_r²SCAN_eV": -0.35, "shift_with_the_hole_eV": {"r²SCAN": -0.46, "LAK": -0.44, "HSE06": -0.46}}, {"line": "O 1s of atom 99", "neighbours_(and_how_many_O_each_metal_has)": "Ga at 1.92 Å (5 O), Zn at 1.94 Å (4 O), Zn at 2.08 Å (5 O), In at 2.36 Å (6 O)", "initial-state_shift_in_r²SCAN_eV": -0.22, "shift_with_the_hole_eV": {"r²SCAN": -0.28, "LAK": -0.28, "HSE06": -0.29}}, {"line": "O 1s of atom 104", "neighbours_(and_how_many_O_each_metal_has)": "Ga at 1.88 Å (4 O), Zn at 1.98 Å (4 O), In at 2.11 Å (5 O)", "initial-state_shift_in_r²SCAN_eV": 0.0, "shift_with_the_hole_eV": {"r²SCAN": -0.07, "LAK": -0.04, "HSE06": -0.06}}, {"line": "O 1s of atom 105", "neighbours_(and_how_many_O_each_metal_has)": "Ga at 1.78 Å (4 O), Ga at 1.95 Å (5 O), Ga at 1.96 Å (5 O)", "initial-state_shift_in_r²SCAN_eV": -0.42, "shift_with_the_hole_eV": {"r²SCAN": -0.11, "LAK": -0.11, "HSE06": -0.12}}, {"line": "O 1s of atom 137", "neighbours_(and_how_many_O_each_metal_has)": "Zn at 1.98 Å (6 O), Zn at 2.00 Å (4 O), In at 2.17 Å (5 O), In at 2.18 Å (6 O)", "initial-state_shift_in_r²SCAN_eV": 0.11, "shift_with_the_hole_eV": {"r²SCAN": -0.01, "LAK": -0.01, "HSE06": -0.01}}, {"line": "O 1s of atom 141", "neighbours_(and_how_many_O_each_metal_has)": "Ga at 1.90 Å (4 O), Ga at 1.91 Å (4 O), Zn at 2.11 Å (5 O), In at 2.27 Å (5 O)", "initial-state_shift_in_r²SCAN_eV": 0.36, "shift_with_the_hole_eV": {"r²SCAN": 0.45, "LAK": 0.44, "HSE06": 0.47}}, {"line": "O 1s of atom 151", "neighbours_(and_how_many_O_each_metal_has)": "Zn at 1.93 Å (4 O), Zn at 1.99 Å (5 O), Zn at 2.03 Å (6 O), In at 2.09 Å (5 O)", "initial-state_shift_in_r²SCAN_eV": -0.05, "shift_with_the_hole_eV": {"r²SCAN": -0.11, "LAK": -0.14, "HSE06": -0.12}}], "initial-state_shifts_of_all_its_atoms_in_r²SCAN_eV": {"In": {"atoms": 24, "standard_deviation": 0.26, "least": -0.56, "most": 0.5, "mean_by_neighbours,_where_three_or_more_have_them": {"the 9 with 5 O": 0.17, "the 13 with 6 O": -0.13}}, "Ga": {"atoms": 24, "standard_deviation": 0.24, "least": -0.43, "most": 0.63, "mean_by_neighbours,_where_three_or_more_have_them": {"the 18 with 4 O": 0.01, "the 6 with 5 O": -0.03}}, "Zn": {"atoms": 24, "standard_deviation": 0.19, "least": -0.34, "most": 0.41, "mean_by_neighbours,_where_three_or_more_have_them": {"the 15 with 4 O": 0.0, "the 7 with 5 O": 0.03}}, "O": {"atoms": 96, "standard_deviation": 0.34, "least": -0.72, "most": 0.7, "mean_by_neighbours,_where_three_or_more_have_them": {"the 9 with Ga2Zn": 0.04, "the 4 with GaZn2": -0.31, "the 13 with In2Ga": -0.05, "the 10 with In2GaZn": 0.13, "the 4 with In2Zn2": 0.0, "the 5 with In3Zn": 0.03, "the 3 with InGa2": 0.16, "the 6 with InGa2Zn": 0.37, "the 13 with InGaZn": -0.21, "the 8 with InGaZn2": 0.04, "the 5 with InZn3": -0.06}}}, "mean_binding_energy_of_O_1s_less_a_metal_line's,_less_the_same_in_its_crystalline_oxide_eV": {"In 3d, against In₂O₃": {"r²SCAN": 0.06, "LAK": 0.04, "HSE06": -0.01}, "Ga 2p, against β-Ga₂O₃": {"r²SCAN": -0.23, "LAK": -0.22, "HSE06": -0.27}, "Zn 2p, against ZnO": {"r²SCAN": -0.35, "LAK": -0.32, "HSE06": -0.32}}, "mean_seconds_for_one_hole_on_16_vCPUs,_with_the_last_two_starting_from_r²SCAN's_orbitals": {"the start in PBEsol": 261, "r²SCAN": 470, "LAK": 553, "HSE06": 2927}, "run_times": ["r²SCAN ground state, with core levels and field gradients, in VASP (168 atoms): 680 s on 16 vCPUs (AMD EPYC).", "single points with a core hole in r²SCAN, then LAK, then HSE06, in VASP, 14 runs (168 atoms): 2,476 to 5,848 s each on 16 vCPUs (AMD EPYC, Intel Xeon).", "LAK ground state, with core levels and field gradients, in VASP (168 atoms): 944 s on 16 vCPUs (AMD EPYC).", "HSE06 ground state, with core levels and field gradients, in VASP (168 atoms): 3,009 s on 16 vCPUs (Intel Xeon)."]}